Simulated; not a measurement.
{"material": "amorphous Ta₀.₆La₀.₄O₂.₁ on GaN", "family": "amorphous insulators on GaN and silicon carbide", "design": {"channel": "GaN", "host": "Ta", "guest": "La", "share": 0.4, "nitrogen": 0}, "what": "one periodic stack of amorphous Ta₀.₆La₀.₄O₂.₁ and GaN(0001), with two interfaces", "formula": "Ga120La13Ta19H18N120O76", "method": "Quenched from the melt with the learned potential PET-MAD, and partly relaxed in r²SCAN with the channel's inner planes held. The barriers use this stack's line-up, HSE06 edges for the channel, and dielectric-dependent PBE0 edges for the vibrating glass. The channel is two mirrored halves, whose backs are capped with hydrogen and face each other across a gap.", "check_against_measurements": {"summary": "Barriers for holes were compared with 18 photoemission values from three groups, mostly of simple oxides on GaN. A change of insulator within one group's values was 0.63 eV off, against 1.03 eV for predicting no change, but among the metal oxides alone it was hardly better than predicting no change. Barriers for electrons failed the same check (1.6 eV off, no better than no change), and oxynitrides, the interface's own dipole and the other properties are unchecked.", "properties": {"barrier for holes": {"bar": "missed, with an error in a change of 0.63 eV, where 0.5 was allowed and predicting no change gives 1.03", "least_change_taken_as_resolved": "0.65 eV"}}, "failed": {"barrier for electrons": "an error in a change of 1.63 eV, against a bar of 0.50 and 1.60 for predicting no change"}}, "known_limit": "Against 12 measured cases on GaN and SiC, ten of this method's conduction edges were within about 0.8 eV, as often high as low. MgO's was about 3 eV too low, and that of an oxide of Al and Ti 1.5 eV too high. So a change in the barrier for electrons between insulators was no better than predicting none.", "caveats": ["By our own rule, a cell is partly crystallised if its cations' strongest Bragg peak is over half a perfect crystal's. Glassy ones have 0.15 to 0.4 of it, and some lie between.", "The hybrid's gaps of these glasses can miss those of real films by about 2 eV either way. Silica's is 9.9 eV against a measured 8.9 (Afanas'ev and Stesmans, 2000), and MgO's barriers on GaN are 2.3 eV for holes and 0.1 for electrons, against a measured 1.2 and 2.8 (Supardan and colleagues, 2019)."], "against_photoemission": "This very pair wasn't compared. In the check's Ta₂O₅ on GaN, the insulator's conduction edge over the channel's valence edge is 0.78 eV above one group's measured value, and the barrier for holes is 0.44 eV above one group's measured value. This design may miss by another amount.", "quench_ps": 13.8, "partly_crystallised": false, "strongest_bragg_peak_of_the_cations": 0.227, "barriers_ev": {"electrons": 1.705, "holes": 1.008}, "r2scan_gap_at_one_k_point_ev": 2.398, "largest_force_left_ev_angstrom": 0.069, "structure_from_learned_potential": {"lattice_angstrom": [[9.567, 5.524, 0.0], [-9.567, 5.524, 0.0], [0.0, 0.0, 47.319]], "sites_fractional": [["Ga", 0.996, 0.4974, 0.5917], ["Ga", 0.1575, 0.8255, 0.5954], ["Ga", 0.9962, 0.9933, 0.5904], ["Ga", 0.1627, 0.3316, 0.5912], ["Ga", 0.3333, 0.6714, 0.5921], ["Ga", 0.3323, 0.168, 0.5844], ["Ga", 0.4925, 0.4988, 0.5964], ["Ga", 0.6639, 0.8315, 0.5936], ["Ga", 0.4991, 0.9986, 0.5946], ["Ga", 0.662, 0.332, 0.5941], ["Ga", 0.8284, 0.6632, 0.5938], ["Ga", 0.8333, 0.1621, 0.5933], ["N", 0.1642, 0.6661, 0.5793], ["N", 0.329, 0.9966, 0.5813], ["N", 0.1637, 0.165, 0.5778], ["N", 0.3294, 0.5009, 0.5799], ["N", 0.5002, 0.8357, 0.5791], ["N", 0.498, 0.3364, 0.5789], ["N", 0.6611, 0.6633, 0.5808], ["N", 0.8298, 0.9949, 0.5789], ["N", 0.6647, 0.1642, 0.5805], ["N", 0.8282, 0.4965, 0.5794], ["N", 0.9962, 0.8273, 0.5789], ["N", 0.9959, 0.331, 0.5787], ["Ga", 0.1664, 0.6666, 0.5382], ["Ga", 0.3328, 0.9967, 0.5379], ["Ga", 0.1647, 0.1667, 0.5364], ["Ga", 0.3338, 0.5006, 0.5385], ["Ga", 0.5007, 0.8338, 0.5381], ["Ga", 0.5026, 0.3367, 0.5374], ["Ga", 0.6661, 0.6663, 0.539], ["Ga", 0.8319, 0.9991, 0.5379], ["Ga", 0.6666, 0.1665, 0.5389], ["Ga", 0.8327, 0.4998, 0.5383], ["Ga", 0.9994, 0.8315, 0.538], ["Ga", 0.9989, 0.3331, 0.5377], ["N", 0.0, 0.5, 0.5245], ["N", 0.1667, 0.8333, 0.5245], ["N", 0.0, 0.0, 0.5245], ["N", 0.1667, 0.3333, 0.5245], ["N", 0.3333, 0.6667, 0.5245], ["N", 0.3333, 0.1667, 0.5245], ["N", 0.5, 0.5, 0.5245], ["N", 0.6667, 0.8333, 0.5245], ["N", 0.5, 0.0, 0.5245], ["N", 0.6667, 0.3333, 0.5245], ["N", 0.8333, 0.6667, 0.5245], ["N", 0.8333, 0.1667, 0.5245], ["Ga", 0.0, 0.5, 0.4832], ["Ga", 0.1667, 0.8333, 0.4832], ["Ga", 0.0, 0.0, 0.4832], ["Ga", 0.1667, 0.3333, 0.4832], ["Ga", 0.3333, 0.6667, 0.4832], ["Ga", 0.3333, 0.1667, 0.4832], ["Ga", 0.5, 0.5, 0.4832], ["Ga", 0.6667, 0.8333, 0.4832], ["Ga", 0.5, 0.0, 0.4832], ["Ga", 0.6667, 0.3333, 0.4832], ["Ga", 0.8333, 0.6667, 0.4832], ["Ga", 0.8333, 0.1667, 0.4832], ["N", 0.1667, 0.6667, 0.4696], ["N", 0.3333, 1.0, 0.4696], ["N", 0.1667, 0.1667, 0.4696], ["N", 0.3333, 0.5, 0.4696], ["N", 0.5, 0.8333, 0.4696], ["N", 0.5, 0.3333, 0.4696], ["N", 0.6667, 0.6667, 0.4696], ["N", 0.8333, 1.0, 0.4696], ["N", 0.6667, 0.1667, 0.4696], ["N", 0.8333, 0.5, 0.4696], ["N", 0.0, 0.8333, 0.4696], ["N", 1.0, 0.3333, 0.4696], ["Ga", 0.1667, 0.6667, 0.4283], ["Ga", 0.3333, 1.0, 0.4283], ["Ga", 0.1667, 0.1667, 0.4283], ["Ga", 0.3333, 0.5, 0.4283], ["Ga", 0.5, 0.8333, 0.4283], ["Ga", 0.5, 0.3333, 0.4283], ["Ga", 0.6667, 0.6667, 0.4283], ["Ga", 0.8333, 1.0, 0.4283], ["Ga", 0.6667, 0.1667, 0.4283], ["Ga", 0.8333, 0.5, 0.4283], ["Ga", 0.0, 0.8333, 0.4283], ["Ga", 1.0, 0.3333, 0.4283], ["N", 0.0, 0.5, 0.4148], ["N", 0.1667, 0.8333, 0.4148], ["N", 0.0, 0.0, 0.4148], ["N", 0.1667, 0.3333, 0.4148], ["N", 0.3333, 0.6667, 0.4148], ["N", 0.3333, 0.1667, 0.4148], ["N", 0.5, 0.5, 0.4148], ["N", 0.6667, 0.8333, 0.4148], ["N", 0.5, 0.0, 0.4148], ["N", 0.6667, 0.3333, 0.4148], ["N", 0.8333, 0.6667, 0.4148], ["N", 0.8333, 0.1667, 0.4148], ["Ga", 0.0, 0.5, 0.3734], ["Ga", 0.1667, 0.8333, 0.3734], ["Ga", 0.0, 0.0, 0.3734], ["Ga", 0.1667, 0.3333, 0.3734], ["Ga", 0.3333, 0.6667, 0.3734], ["Ga", 0.3333, 0.1667, 0.3734], ["Ga", 0.5, 0.5, 0.3734], ["Ga", 0.6667, 0.8333, 0.3734], ["Ga", 0.5, 0.0, 0.3734], ["Ga", 0.6667, 0.3333, 0.3734], ["Ga", 0.8333, 0.6667, 0.3734], ["Ga", 0.8333, 0.1667, 0.3734], ["N", 0.1667, 0.6667, 0.3599], ["N", 0.3333, 1.0, 0.3599], ["N", 0.1667, 0.1667, 0.3599], ["N", 0.3333, 0.5, 0.3599], ["N", 0.5, 0.8333, 0.3599], ["N", 0.5, 0.3333, 0.3599], ["N", 0.6667, 0.6667, 0.3599], ["N", 0.8333, 1.0, 0.3599], ["N", 0.6667, 0.1667, 0.3599], ["N", 0.8333, 0.5, 0.3599], ["N", 0.0, 0.8333, 0.3599], ["N", 1.0, 0.3333, 0.3599], ["H", 0.3333, 1.0, 0.3383], ["H", 0.1667, 0.1667, 0.3383], ["H", 0.3333, 0.5, 0.3383], ["H", 0.5, 0.8333, 0.3383], ["H", 0.6667, 0.6667, 0.3383], ["H", 0.6667, 0.1667, 0.3383], ["H", 0.8333, 0.5, 0.3383], ["H", 0.0, 0.8333, 0.3383], ["H", 1.0, 0.3333, 0.3383], ["Ga", 0.007, 0.4999, 0.0003], ["Ga", 0.1634, 0.8298, 0.001], ["Ga", 0.9971, 0.9925, 0.9986], ["Ga", 0.1707, 0.3282, 0.0009], ["Ga", 0.3346, 0.6672, 0.0007], ["Ga", 0.3283, 0.1575, 0.0013], ["Ga", 0.4998, 0.5013, 0.0087], ["Ga", 0.669, 0.8391, 0.9972], ["Ga", 0.4962, 0.9949, 0.9988], ["Ga", 0.6654, 0.3315, 0.9986], ["Ga", 0.8351, 0.6638, 0.0007], ["Ga", 0.8302, 0.17, 0.9998], ["N", 0.1687, 0.667, 0.0143], ["N", 0.3316, 0.9949, 0.0145], ["N", 0.1637, 0.16, 0.0136], ["N", 0.332, 0.4984, 0.0153], ["N", 0.5018, 0.8326, 0.0134], ["N", 0.4969, 0.3309, 0.0134], ["N", 0.6684, 0.6695, 0.0128], ["N", 0.8342, 0.0024, 0.0128], ["N", 0.6596, 0.1641, 0.0132], ["N", 0.8348, 0.4951, 0.013], ["N", 0.998, 0.8302, 0.0147], ["N", 0.0043, 0.3317, 0.0136], ["Ga", 0.1667, 0.667, 0.0551], ["Ga", 0.3335, 0.9986, 0.0551], ["Ga", 0.1655, 0.1652, 0.0548], ["Ga", 0.331, 0.4999, 0.0564], ["Ga", 0.5009, 0.8339, 0.0544], ["Ga", 0.5, 0.3308, 0.0556], ["Ga", 0.6696, 0.6703, 0.0554], ["Ga", 0.8339, 0.0007, 0.054], ["Ga", 0.6655, 0.1658, 0.0544], ["Ga", 0.8338, 0.499, 0.0544], ["Ga", 0.0005, 0.8339, 0.0552], ["Ga", 0.0001, 0.3328, 0.0547], ["N", 0.0, 0.5, 0.0684], ["N", 0.1667, 0.8333, 0.0684], ["N", 0.0, 0.0, 0.0684], ["N", 0.1667, 0.3333, 0.0684], ["N", 0.3333, 0.6667, 0.0684], ["N", 0.3333, 0.1667, 0.0684], ["N", 0.5, 0.5, 0.0684], ["N", 0.6667, 0.8333, 0.0684], ["N", 0.5, 0.0, 0.0684], ["N", 0.6667, 0.3333, 0.0684], ["N", 0.8333, 0.6667, 0.0684], ["N", 0.8333, 0.1667, 0.0684], ["Ga", 0.0, 0.5, 0.1098], ["Ga", 0.1667, 0.8333, 0.1098], ["Ga", 0.0, 0.0, 0.1098], ["Ga", 0.1667, 0.3333, 0.1098], ["Ga", 0.3333, 0.6667, 0.1098], ["Ga", 0.3333, 0.1667, 0.1098], ["Ga", 0.5, 0.5, 0.1098], ["Ga", 0.6667, 0.8333, 0.1098], ["Ga", 0.5, 0.0, 0.1098], ["Ga", 0.6667, 0.3333, 0.1098], ["Ga", 0.8333, 0.6667, 0.1098], ["Ga", 0.8333, 0.1667, 0.1098], ["N", 0.1667, 0.6667, 0.1233], ["N", 0.3333, 1.0, 0.1233], ["N", 0.1667, 0.1667, 0.1233], ["N", 0.3333, 0.5, 0.1233], ["N", 0.5, 0.8333, 0.1233], ["N", 0.5, 0.3333, 0.1233], ["N", 0.6667, 0.6667, 0.1233], ["N", 0.8333, 1.0, 0.1233], ["N", 0.6667, 0.1667, 0.1233], ["N", 0.8333, 0.5, 0.1233], ["N", 0.0, 0.8333, 0.1233], ["N", 1.0, 0.3333, 0.1233], ["Ga", 0.1667, 0.6667, 0.1647], ["Ga", 0.3333, 1.0, 0.1647], ["Ga", 0.1667, 0.1667, 0.1647], ["Ga", 0.3333, 0.5, 0.1647], ["Ga", 0.5, 0.8333, 0.1647], ["Ga", 0.5, 0.3333, 0.1647], ["Ga", 0.6667, 0.6667, 0.1647], ["Ga", 0.8333, 1.0, 0.1647], ["Ga", 0.6667, 0.1667, 0.1647], ["Ga", 0.8333, 0.5, 0.1647], ["Ga", 0.0, 0.8333, 0.1647], ["Ga", 1.0, 0.3333, 0.1647], ["N", 0.0, 0.5, 0.1782], ["N", 0.1667, 0.8333, 0.1782], ["N", 0.0, 0.0, 0.1782], ["N", 0.1667, 0.3333, 0.1782], ["N", 0.3333, 0.6667, 0.1782], ["N", 0.3333, 0.1667, 0.1782], ["N", 0.5, 0.5, 0.1782], ["N", 0.6667, 0.8333, 0.1782], ["N", 0.5, 0.0, 0.1782], ["N", 0.6667, 0.3333, 0.1782], ["N", 0.8333, 0.6667, 0.1782], ["N", 0.8333, 0.1667, 0.1782], ["Ga", 0.0, 0.5, 0.2195], ["Ga", 0.1667, 0.8333, 0.2195], ["Ga", 0.0, 0.0, 0.2195], ["Ga", 0.1667, 0.3333, 0.2195], ["Ga", 0.3333, 0.6667, 0.2195], ["Ga", 0.3333, 0.1667, 0.2195], ["Ga", 0.5, 0.5, 0.2195], ["Ga", 0.6667, 0.8333, 0.2195], ["Ga", 0.5, 0.0, 0.2195], ["Ga", 0.6667, 0.3333, 0.2195], ["Ga", 0.8333, 0.6667, 0.2195], ["Ga", 0.8333, 0.1667, 0.2195], ["N", 0.1667, 0.6667, 0.2331], ["N", 0.3333, 1.0, 0.2331], ["N", 0.1667, 0.1667, 0.2331], ["N", 0.3333, 0.5, 0.2331], ["N", 0.5, 0.8333, 0.2331], ["N", 0.5, 0.3333, 0.2331], ["N", 0.6667, 0.6667, 0.2331], ["N", 0.8333, 1.0, 0.2331], ["N", 0.6667, 0.1667, 0.2331], ["N", 0.8333, 0.5, 0.2331], ["N", 0.0, 0.8333, 0.2331], ["N", 1.0, 0.3333, 0.2331], ["H", 0.3333, 1.0, 0.2546], ["H", 0.1667, 0.1667, 0.2546], ["H", 0.3333, 0.5, 0.2546], ["H", 0.5, 0.8333, 0.2546], ["H", 0.6667, 0.6667, 0.2546], ["H", 0.6667, 0.1667, 0.2546], ["H", 0.8333, 0.5, 0.2546], ["H", 0.0, 0.8333, 0.2546], ["H", 1.0, 0.3333, 0.2546], ["O", 0.3347, 0.1395, 0.9627], ["O", 0.6376, 0.4383, 0.8421], ["Ta", 0.172, 0.5677, 0.7672], ["O", 0.8242, 0.4921, 0.6761], ["O", 0.8739, 0.0052, 0.6795], ["O", 0.2216, 0.3435, 0.9622], ["Ta", 0.0669, 0.0327, 0.756], ["O", 0.475, 0.5387, 0.8421], ["Ta", 0.7617, 0.3873, 0.8597], ["O", 0.6437, 0.8339, 0.6332], ["O", 0.8512, 0.1499, 0.6315], ["O", 0.9206, 0.869, 0.7346], ["O", 0.001, 0.806, 0.6816], ["Ta", 0.5089, 0.8385, 0.6549], ["O", 0.7352, 0.2431, 0.8329], ["O", 0.2136, 0.025, 0.7423], ["O", 0.8343, 0.6506, 0.6323], ["O", 0.9308, 0.5348, 0.8537], ["O", 0.7085, 0.9459, 0.8868], ["O", 0.8289, 0.6391, 0.8056], ["O", 0.6516, 0.353, 0.9604], ["O", 0.7033, 0.7014, 0.6899], ["O", 0.8505, 0.6672, 0.9627], ["Ta", 0.6679, 0.9215, 0.7885], ["La", 0.2122, 0.1204, 0.8795], ["O", 0.1976, 0.4332, 0.7077], ["O", 0.1292, 0.1828, 0.7839], ["O", 0.9799, 0.6398, 0.9167], ["O", 0.2273, 0.9432, 0.8543], ["O", 0.6095, 0.9762, 0.8198], ["Ta", 0.3194, 0.9866, 0.9381], ["O", 0.5172, 0.0043, 0.8664], ["O", 0.3278, 0.843, 0.9109], ["La", 0.3033, 0.401, 0.8058], ["O", 0.9871, 0.288, 0.6774], ["O", 0.2642, 0.7193, 0.8495], ["O", 0.5847, 0.9414, 0.7572], ["O", 0.4863, 0.9833, 0.6343], ["O", 0.0181, 0.0064, 0.6286], ["La", 0.5931, 0.4631, 0.6688], ["O", 0.4661, 0.4824, 0.634], ["O", 0.1687, 0.5097, 0.8038], ["O", 0.1405, 0.8134, 0.6341], ["O", 0.8571, 0.8123, 0.9089], ["Ta", 0.0197, 0.1409, 0.6525], ["O", 0.0386, 0.9295, 0.7917], ["Ta", 0.7069, 0.0865, 0.8553], ["Ta", 0.5621, 0.5136, 0.8755], ["Ta", 0.8432, 0.8917, 0.8745], ["O", 0.6255, 0.7391, 0.796], ["O", 0.8537, 0.0472, 0.842], ["O", 0.5279, 0.4543, 0.7911], ["O", 0.7901, 0.2171, 0.7173], ["O", 0.5986, 0.977, 0.6829], ["O", 0.1053, 0.6302, 0.6822], ["La", 0.5211, 0.056, 0.72], ["O", 0.0189, 0.3264, 0.9213], ["O", 0.8634, 0.0281, 0.7861], ["O", 0.3268, 0.5197, 0.7605], ["O", 0.4195, 0.6873, 0.685], ["La", 0.8799, 0.0664, 0.9345], ["O", 0.4537, 0.9646, 0.9605], ["O", 0.1132, 0.6985, 0.7746], ["O", 0.6814, 0.4307, 0.894], ["O", 0.1522, 0.1983, 0.8368], ["O", 0.8216, 0.1997, 0.9623], ["Ta", 0.176, 0.4629, 0.9409], ["O", 0.3477, 0.7003, 0.6312], ["La", 0.1318, 0.7714, 0.7217], ["O", 0.148, 0.9448, 0.9162], ["O", 0.0218, 0.4244, 0.7468], ["La", 0.8455, 0.3954, 0.9311], ["La", 0.7351, 0.2314, 0.6621], ["O", 0.0462, 0.5064, 0.962], ["Ta", 0.3712, 0.5683, 0.72], ["O", 0.5203, 0.2026, 0.6852], ["La", 0.2958, 0.0396, 0.6605], ["Ta", 0.3279, 0.8707, 0.8708], ["Ta", 0.0062, 0.0551, 0.8167], ["La", 0.4735, 0.3461, 0.9348], ["O", 0.2914, 0.6984, 0.7367], ["O", 0.1412, 0.3066, 0.6297], ["O", 0.7705, 0.238, 0.8841], ["Ta", 0.9734, 0.6345, 0.655], ["O", 0.5676, 0.5973, 0.9098], ["O", 0.6319, 0.3147, 0.6317], ["O", 0.2943, 0.5482, 0.9116], ["O", 0.1535, 0.8386, 0.9619], ["O", 0.9814, 0.9123, 0.8445], ["La", 0.4926, 0.7601, 0.9267], ["Ta", 0.9786, 0.2833, 0.7178], ["O", 0.7214, 0.7063, 0.8577], ["O", 0.9862, 0.9703, 0.9604], ["Ta", 0.8695, 0.8505, 0.6955], ["O", 0.4739, 0.4875, 0.7126], ["O", 0.3341, 0.6366, 0.9631], ["Ta", 0.6491, 0.5917, 0.8141], ["O", 0.0146, 0.1492, 0.7323], ["O", 0.3127, 0.9258, 0.6963], ["O", 0.0037, 0.5085, 0.6311], ["O", 0.6708, 0.8602, 0.9591], ["La", 0.2009, 0.5062, 0.6584], ["O", 0.3995, 0.349, 0.8864], ["Ta", 0.981, 0.7838, 0.935], ["O", 0.1677, 0.1533, 0.6736], ["O", 0.4133, 0.134, 0.9119], ["O", 0.992, 0.0637, 0.8911], ["La", 0.0539, 0.7326, 0.8213]]}, "structure_after_r2scan": {"lattice_angstrom": [[9.567, 5.524, 0.0], [-9.567, 5.524, 0.0], [0.0, 0.0, 47.319]], "sites_fractional": [["Ga", 0.9988, 0.5003, 0.5921], ["Ga", 0.1603, 0.829, 0.5954], ["Ga", 0.9975, 0.9955, 0.5903], ["Ga", 0.1651, 0.3346, 0.5909], ["Ga", 0.3367, 0.6745, 0.5921], ["Ga", 0.3335, 0.1699, 0.5846], ["Ga", 0.495, 0.5003, 0.5963], ["Ga", 0.6667, 0.8338, 0.5933], ["Ga", 0.5018, 0.0007, 0.5943], ["Ga", 0.6646, 0.3338, 0.5942], ["Ga", 0.8311, 0.6651, 0.594], ["Ga", 0.8366, 0.1648, 0.5935], ["N", 0.167, 0.6688, 0.5793], ["N", 0.3313, 0.9987, 0.5809], ["N", 0.1652, 0.1671, 0.5777], ["N", 0.3325, 0.5036, 0.5797], ["N", 0.5032, 0.8381, 0.5787], ["N", 0.5001, 0.3375, 0.579], ["N", 0.6638, 0.6652, 0.5808], ["N", 0.8317, 0.9975, 0.5787], ["N", 0.6675, 0.1664, 0.5804], ["N", 0.8311, 0.4988, 0.5794], ["N", 0.9983, 0.8297, 0.5789], ["N", 0.9982, 0.3341, 0.5786], ["Ga", 0.1666, 0.6668, 0.5384], ["Ga", 0.3329, 0.997, 0.538], ["Ga", 0.1648, 0.1669, 0.5366], ["Ga", 0.3342, 0.5012, 0.5385], ["Ga", 0.501, 0.8341, 0.5381], ["Ga", 0.503, 0.337, 0.5376], ["Ga", 0.6665, 0.6666, 0.5392], ["Ga", 0.8321, 0.9995, 0.5379], ["Ga", 0.6672, 0.1668, 0.539], ["Ga", 0.8332, 0.5001, 0.5385], ["Ga", 0.9995, 0.8316, 0.5382], ["Ga", 0.999, 0.3336, 0.5379], ["N", 0.0, 0.5, 0.5245], ["N", 0.1667, 0.8333, 0.5245], ["N", 0.0, 0.0, 0.5245], ["N", 0.1667, 0.3333, 0.5245], ["N", 0.3333, 0.6667, 0.5245], ["N", 0.3333, 0.1667, 0.5245], ["N", 0.5, 0.5, 0.5245], ["N", 0.6667, 0.8333, 0.5245], ["N", 0.5, 0.0, 0.5245], ["N", 0.6667, 0.3333, 0.5245], ["N", 0.8333, 0.6667, 0.5245], ["N", 0.8333, 0.1667, 0.5245], ["Ga", 0.0, 0.5, 0.4832], ["Ga", 0.1667, 0.8333, 0.4832], ["Ga", 0.0, 0.0, 0.4832], ["Ga", 0.1667, 0.3333, 0.4832], ["Ga", 0.3333, 0.6667, 0.4832], ["Ga", 0.3333, 0.1667, 0.4832], ["Ga", 0.5, 0.5, 0.4832], ["Ga", 0.6667, 0.8333, 0.4832], ["Ga", 0.5, 0.0, 0.4832], ["Ga", 0.6667, 0.3333, 0.4832], ["Ga", 0.8333, 0.6667, 0.4832], ["Ga", 0.8333, 0.1667, 0.4832], ["N", 0.1667, 0.6667, 0.4696], ["N", 0.3333, 1.0, 0.4696], ["N", 0.1667, 0.1667, 0.4696], ["N", 0.3333, 0.5, 0.4696], ["N", 0.5, 0.8333, 0.4696], ["N", 0.5, 0.3333, 0.4696], ["N", 0.6667, 0.6667, 0.4696], ["N", 0.8333, 1.0, 0.4696], ["N", 0.6667, 0.1667, 0.4696], ["N", 0.8333, 0.5, 0.4696], ["N", 0.0, 0.8333, 0.4696], ["N", 1.0, 0.3333, 0.4696], ["Ga", 0.1667, 0.6667, 0.4283], ["Ga", 0.3333, 1.0, 0.4283], ["Ga", 0.1667, 0.1667, 0.4283], ["Ga", 0.3333, 0.5, 0.4283], ["Ga", 0.5, 0.8333, 0.4283], ["Ga", 0.5, 0.3333, 0.4283], ["Ga", 0.6667, 0.6667, 0.4283], ["Ga", 0.8333, 1.0, 0.4283], ["Ga", 0.6667, 0.1667, 0.4283], ["Ga", 0.8333, 0.5, 0.4283], ["Ga", 0.0, 0.8333, 0.4283], ["Ga", 1.0, 0.3333, 0.4283], ["N", 0.0, 0.5, 0.4148], ["N", 0.1667, 0.8333, 0.4148], ["N", 0.0, 0.0, 0.4148], ["N", 0.1667, 0.3333, 0.4148], ["N", 0.3333, 0.6667, 0.4148], ["N", 0.3333, 0.1667, 0.4148], ["N", 0.5, 0.5, 0.4148], ["N", 0.6667, 0.8333, 0.4148], ["N", 0.5, 0.0, 0.4148], ["N", 0.6667, 0.3333, 0.4148], ["N", 0.8333, 0.6667, 0.4148], ["N", 0.8333, 0.1667, 0.4148], ["Ga", 0.0, 0.5, 0.3734], ["Ga", 0.1667, 0.8333, 0.3734], ["Ga", 0.0, 0.0, 0.3734], ["Ga", 0.1667, 0.3333, 0.3734], ["Ga", 0.3333, 0.6667, 0.3734], ["Ga", 0.3333, 0.1667, 0.3734], ["Ga", 0.5, 0.5, 0.3734], ["Ga", 0.6667, 0.8333, 0.3734], ["Ga", 0.5, 0.0, 0.3734], ["Ga", 0.6667, 0.3333, 0.3734], ["Ga", 0.8333, 0.6667, 0.3734], ["Ga", 0.8333, 0.1667, 0.3734], ["N", 0.1667, 0.6667, 0.3599], ["N", 0.3333, 1.0, 0.3599], ["N", 0.1667, 0.1667, 0.3599], ["N", 0.3333, 0.5, 0.3599], ["N", 0.5, 0.8333, 0.3599], ["N", 0.5, 0.3333, 0.3599], ["N", 0.6667, 0.6667, 0.3599], ["N", 0.8333, 1.0, 0.3599], ["N", 0.6667, 0.1667, 0.3599], ["N", 0.8333, 0.5, 0.3599], ["N", 0.0, 0.8333, 0.3599], ["N", 1.0, 0.3333, 0.3599], ["H", 0.3333, 1.0, 0.3383], ["H", 0.1667, 0.1667, 0.3383], ["H", 0.3333, 0.5, 0.3383], ["H", 0.5, 0.8333, 0.3383], ["H", 0.6667, 0.6667, 0.3383], ["H", 0.6667, 0.1667, 0.3383], ["H", 0.8333, 0.5, 0.3383], ["H", 0.0, 0.8333, 0.3383], ["H", 1.0, 0.3333, 0.3383], ["Ga", 0.0094, 0.5021, 0.0002], ["Ga", 0.1657, 0.8325, 0.0007], ["Ga", 0.9993, 0.9947, 0.9985], ["Ga", 0.173, 0.3302, 0.0008], ["Ga", 0.3371, 0.6695, 0.0008], ["Ga", 0.3304, 0.1596, 0.0009], ["Ga", 0.5011, 0.503, 0.0086], ["Ga", 0.6708, 0.8411, 0.9972], ["Ga", 0.4982, 0.9971, 0.9989], ["Ga", 0.6674, 0.3338, 0.9982], ["Ga", 0.8375, 0.6659, 0.0003], ["Ga", 0.8319, 0.1721, 0.9994], ["N", 0.171, 0.6696, 0.0141], ["N", 0.3335, 0.9971, 0.0144], ["N", 0.1662, 0.1622, 0.0135], ["N", 0.3333, 0.5002, 0.0154], ["N", 0.504, 0.8348, 0.0134], ["N", 0.4989, 0.3327, 0.0133], ["N", 0.6704, 0.671, 0.0127], ["N", 0.8363, 0.0045, 0.0126], ["N", 0.6619, 0.1665, 0.0131], ["N", 0.8371, 0.4972, 0.0129], ["N", 0.0003, 0.8323, 0.0145], ["N", 0.0064, 0.3337, 0.0134], ["Ga", 0.167, 0.6674, 0.0549], ["Ga", 0.3336, 0.9988, 0.0549], ["Ga", 0.1657, 0.1653, 0.0547], ["Ga", 0.3311, 0.5001, 0.0563], ["Ga", 0.5012, 0.8343, 0.0543], ["Ga", 0.5001, 0.3309, 0.0554], ["Ga", 0.67, 0.6707, 0.0552], ["Ga", 0.8341, 0.0011, 0.0538], ["Ga", 0.6656, 0.1661, 0.0542], ["Ga", 0.8341, 0.4993, 0.0543], ["Ga", 0.0008, 0.8341, 0.055], ["Ga", 0.0004, 0.333, 0.0545], ["N", 0.0, 0.5, 0.0684], ["N", 0.1667, 0.8333, 0.0684], ["N", 0.0, 0.0, 0.0684], ["N", 0.1667, 0.3333, 0.0684], ["N", 0.3333, 0.6667, 0.0684], ["N", 0.3333, 0.1667, 0.0684], ["N", 0.5, 0.5, 0.0684], ["N", 0.6667, 0.8333, 0.0684], ["N", 0.5, 0.0, 0.0684], ["N", 0.6667, 0.3333, 0.0684], ["N", 0.8333, 0.6667, 0.0684], ["N", 0.8333, 0.1667, 0.0684], ["Ga", 0.0, 0.5, 0.1098], ["Ga", 0.1667, 0.8333, 0.1098], ["Ga", 0.0, 0.0, 0.1098], ["Ga", 0.1667, 0.3333, 0.1098], ["Ga", 0.3333, 0.6667, 0.1098], ["Ga", 0.3333, 0.1667, 0.1098], ["Ga", 0.5, 0.5, 0.1098], ["Ga", 0.6667, 0.8333, 0.1098], ["Ga", 0.5, 0.0, 0.1098], ["Ga", 0.6667, 0.3333, 0.1098], ["Ga", 0.8333, 0.6667, 0.1098], ["Ga", 0.8333, 0.1667, 0.1098], ["N", 0.1667, 0.6667, 0.1233], ["N", 0.3333, 1.0, 0.1233], ["N", 0.1667, 0.1667, 0.1233], ["N", 0.3333, 0.5, 0.1233], ["N", 0.5, 0.8333, 0.1233], ["N", 0.5, 0.3333, 0.1233], ["N", 0.6667, 0.6667, 0.1233], ["N", 0.8333, 1.0, 0.1233], ["N", 0.6667, 0.1667, 0.1233], ["N", 0.8333, 0.5, 0.1233], ["N", 0.0, 0.8333, 0.1233], ["N", 1.0, 0.3333, 0.1233], ["Ga", 0.1667, 0.6667, 0.1647], ["Ga", 0.3333, 1.0, 0.1647], ["Ga", 0.1667, 0.1667, 0.1647], ["Ga", 0.3333, 0.5, 0.1647], ["Ga", 0.5, 0.8333, 0.1647], ["Ga", 0.5, 0.3333, 0.1647], ["Ga", 0.6667, 0.6667, 0.1647], ["Ga", 0.8333, 1.0, 0.1647], ["Ga", 0.6667, 0.1667, 0.1647], ["Ga", 0.8333, 0.5, 0.1647], ["Ga", 0.0, 0.8333, 0.1647], ["Ga", 1.0, 0.3333, 0.1647], ["N", 0.0, 0.5, 0.1782], ["N", 0.1667, 0.8333, 0.1782], ["N", 0.0, 0.0, 0.1782], ["N", 0.1667, 0.3333, 0.1782], ["N", 0.3333, 0.6667, 0.1782], ["N", 0.3333, 0.1667, 0.1782], ["N", 0.5, 0.5, 0.1782], ["N", 0.6667, 0.8333, 0.1782], ["N", 0.5, 0.0, 0.1782], ["N", 0.6667, 0.3333, 0.1782], ["N", 0.8333, 0.6667, 0.1782], ["N", 0.8333, 0.1667, 0.1782], ["Ga", 0.0, 0.5, 0.2195], ["Ga", 0.1667, 0.8333, 0.2195], ["Ga", 0.0, 0.0, 0.2195], ["Ga", 0.1667, 0.3333, 0.2195], ["Ga", 0.3333, 0.6667, 0.2195], ["Ga", 0.3333, 0.1667, 0.2195], ["Ga", 0.5, 0.5, 0.2195], ["Ga", 0.6667, 0.8333, 0.2195], ["Ga", 0.5, 0.0, 0.2195], ["Ga", 0.6667, 0.3333, 0.2195], ["Ga", 0.8333, 0.6667, 0.2195], ["Ga", 0.8333, 0.1667, 0.2195], ["N", 0.1667, 0.6667, 0.2331], ["N", 0.3333, 1.0, 0.2331], ["N", 0.1667, 0.1667, 0.2331], ["N", 0.3333, 0.5, 0.2331], ["N", 0.5, 0.8333, 0.2331], ["N", 0.5, 0.3333, 0.2331], ["N", 0.6667, 0.6667, 0.2331], ["N", 0.8333, 1.0, 0.2331], ["N", 0.6667, 0.1667, 0.2331], ["N", 0.8333, 0.5, 0.2331], ["N", 0.0, 0.8333, 0.2331], ["N", 1.0, 0.3333, 0.2331], ["H", 0.3333, 1.0, 0.2546], ["H", 0.1667, 0.1667, 0.2546], ["H", 0.3333, 0.5, 0.2546], ["H", 0.5, 0.8333, 0.2546], ["H", 0.6667, 0.6667, 0.2546], ["H", 0.6667, 0.1667, 0.2546], ["H", 0.8333, 0.5, 0.2546], ["H", 0.0, 0.8333, 0.2546], ["H", 1.0, 0.3333, 0.2546], ["O", 0.3379, 0.1434, 0.9623], ["O", 0.659, 0.4477, 0.8412], ["Ta", 0.1938, 0.5827, 0.7672], ["O", 0.8369, 0.503, 0.6764], ["O", 0.895, 0.0198, 0.6805], ["O", 0.2269, 0.3469, 0.9621], ["Ta", 0.0773, 0.0431, 0.7564], ["O", 0.4983, 0.548, 0.8418], ["Ta", 0.7869, 0.4016, 0.8584], ["O", 0.6533, 0.8418, 0.6326], ["O", 0.862, 0.1603, 0.6314], ["O", 0.9223, 0.8818, 0.7363], ["O", 0.0089, 0.8113, 0.683], ["Ta", 0.5215, 0.8491, 0.6549], ["O", 0.7619, 0.2592, 0.8317], ["O", 0.2169, 0.0281, 0.7408], ["O", 0.8413, 0.6556, 0.6324], ["O", 0.9563, 0.5488, 0.8526], ["O", 0.7184, 0.9534, 0.8854], ["O", 0.8498, 0.6474, 0.805], ["O", 0.6553, 0.3576, 0.9601], ["O", 0.7129, 0.717, 0.6893], ["O", 0.8561, 0.6725, 0.9624], ["Ta", 0.6925, 0.9371, 0.7882], ["La", 0.222, 0.1282, 0.8794], ["O", 0.2162, 0.4463, 0.7073], ["O", 0.152, 0.1953, 0.7842], ["O", 0.9866, 0.6465, 0.9165], ["O", 0.2479, 0.9601, 0.8532], ["O", 0.6289, 0.9969, 0.818], ["Ta", 0.3268, 0.9912, 0.9379], ["O", 0.5344, 0.0221, 0.8649], ["O", 0.3449, 0.8545, 0.9104], ["La", 0.3227, 0.4147, 0.8065], ["O", 0.0057, 0.2997, 0.6774], ["O", 0.2868, 0.7385, 0.8486], ["O", 0.611, 0.9464, 0.7558], ["O", 0.491, 0.988, 0.6337], ["O", 0.017, 0.0119, 0.6282], ["La", 0.6095, 0.4784, 0.6689], ["O", 0.4731, 0.4842, 0.6339], ["O", 0.1903, 0.5251, 0.8037], ["O", 0.1454, 0.8185, 0.6338], ["O", 0.8657, 0.824, 0.9094], ["Ta", 0.0325, 0.1504, 0.6526], ["O", 0.055, 0.9411, 0.7924], ["Ta", 0.7232, 0.0988, 0.8543], ["Ta", 0.5842, 0.5212, 0.8757], ["Ta", 0.8568, 0.9019, 0.874], ["O", 0.6561, 0.7588, 0.7978], ["O", 0.8675, 0.0536, 0.8411], ["O", 0.5484, 0.4709, 0.7901], ["O", 0.8104, 0.2321, 0.717], ["O", 0.6188, 0.9927, 0.6814], ["O", 0.1192, 0.6415, 0.6816], ["La", 0.5494, 0.0701, 0.7206], ["O", 0.0255, 0.3328, 0.9217], ["O", 0.8884, 0.0472, 0.7855], ["O", 0.3454, 0.5322, 0.7603], ["O", 0.4349, 0.6982, 0.6844], ["La", 0.8859, 0.07, 0.9341], ["O", 0.4599, 0.9696, 0.9606], ["O", 0.1398, 0.7182, 0.774], ["O", 0.7022, 0.442, 0.8929], ["O", 0.1705, 0.2142, 0.8372], ["O", 0.8243, 0.2014, 0.9619], ["Ta", 0.1822, 0.4684, 0.9412], ["O", 0.3593, 0.7079, 0.6307], ["La", 0.1533, 0.7853, 0.7216], ["O", 0.1563, 0.9461, 0.9152], ["O", 0.041, 0.4437, 0.7465], ["La", 0.851, 0.4013, 0.9308], ["La", 0.7596, 0.2525, 0.6625], ["O", 0.0508, 0.5115, 0.962], ["Ta", 0.3903, 0.5811, 0.7199], ["O", 0.5406, 0.217, 0.6859], ["La", 0.33, 0.0632, 0.6617], ["Ta", 0.3466, 0.8875, 0.8704], ["Ta", 0.0262, 0.0694, 0.8169], ["La", 0.4771, 0.3516, 0.9346], ["O", 0.3143, 0.7129, 0.7364], ["O", 0.1501, 0.3172, 0.6292], ["O", 0.7877, 0.2495, 0.8832], ["Ta", 0.9869, 0.6483, 0.6553], ["O", 0.5774, 0.5985, 0.9103], ["O", 0.6395, 0.32, 0.6319], ["O", 0.3014, 0.5507, 0.9118], ["O", 0.16, 0.8433, 0.9616], ["O", 0.0025, 0.9289, 0.8455], ["La", 0.5002, 0.7621, 0.9264], ["Ta", 0.0002, 0.3005, 0.7181], ["O", 0.7428, 0.7143, 0.8579], ["O", 0.9935, 0.9767, 0.9602], ["Ta", 0.8803, 0.8608, 0.6969], ["O", 0.49, 0.4976, 0.7119], ["O", 0.3413, 0.6401, 0.9632], ["Ta", 0.6707, 0.6029, 0.814], ["O", 0.0364, 0.167, 0.7325], ["O", 0.3393, 0.9386, 0.6967], ["O", 0.0094, 0.5145, 0.6314], ["O", 0.6744, 0.8614, 0.9591], ["La", 0.2153, 0.5167, 0.6584], ["O", 0.4194, 0.355, 0.8851], ["Ta", 0.9871, 0.7901, 0.9348], ["O", 0.1886, 0.1661, 0.6708], ["O", 0.4206, 0.1395, 0.9118], ["O", 0.0022, 0.0747, 0.8913], ["La", 0.0759, 0.7481, 0.8208]]}, "definitions": "The barrier for holes is the channel's valence edge less the insulator's, and that for electrons is the insulator's conduction edge less the channel's. By our own rule, the glass's valence edge passes over one filled level for every 20 anions, which in oxides usually puts it 0.2 to 0.7 eV under the highest, and with nitrogen can put it further. Its conduction edge passes over up to as many empty levels that are spread over fewer than ten atoms.", "run_times": ["r²SCAN and HSE06 on the channel's crystal (4 atoms): 11 s on 16 vCPUs (Intel Xeon).", "melt, quench and vibrations of the glass with PET-MAD, 6 runs (93 atoms): 1,301 to 1,402 s each on 4 vCPUs (AMD EPYC).", "r²SCAN relaxation of the glass in the DFT code, 6 runs (93 atoms): 274 to 782 s each on 16 vCPUs (AMD EPYC, Intel Xeon).", "levels of the glass in the DFT code, once with HSE06 and twice with dielectric-dependent PBE0, 6 runs (93 atoms): 253 to 1,895 s each on 16 vCPUs (AMD EPYC, Intel Xeon).", "melt and quench of the insulator on the channel with PET-MAD, 10 runs (276 atoms): 1,216 to 1,823 s each on 16 vCPUs (AMD EPYC).", "r²SCAN relaxation of the stack in the DFT code, 10 runs (366 atoms): 496 to 936 s each on 16 vCPUs (Intel Xeon)."]}